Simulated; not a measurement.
{"formula": "CaNiPt2", "space_group": "R-3m", "property": "relaxed structure and formation energy", "method": {"name": "r²SCAN", "program": "our DFT code", "known_error": "On magnetic metals in our tests, it missed measured formation enthalpies by 0.08 eV per atom and volumes by 2% on average. Its competing phases and elements may have used any of our builds. Put on one zero, their energies agreed within 0.13 meV per atom in nine of ten, but about one magnetic run in fifty ended in another state."}, "notes": ["A learned potential took the relaxation's first steps, and DFT finished it. No distortion of lower symmetry was looked for, except any that an order of spins or orbitals brings, so the crystal may be unstable against one.", "The values with spin–orbit coupling rest on a further run, with no atom moved and the spins started along c. All the others leave it out. In our tests on six compounds, our DFT code and VASP differed by 0.01 eV per atom on average in the coupling's effect on the formation energy.", "The hull is built from a list of measured and predicted phases of these elements, in the same method. Most of those were relaxed by a learned potential and then loosely by DFT, which in a few left the potential's cell as it was.", "In our tests the cohesive energies of 22 transition metals missed by 0.4 eV per atom on average, and a compound carries its elements' errors in proportion.", "The states at the Fermi level are averaged over about 0.1 eV.", "A label such as Ca1 counts that element's sites, in the structure's order.", "The formation energy is relative to fcc Ca, ferromagnetic fcc Ni and fcc Pt.", "Our list of phases has no other structure of this formula, so none was compared."], "caution": "Some of these results are doubtful; see the notes after them.", "values": {"formation_energy_eV_per_atom": -0.701, "energy_above_hull_meV_per_atom": 68, "cohesive_energy_eV_per_atom": 5.23, "band_gap_eV": 0.0, "states_at_fermi_level_per_eV_per_atom": 0.59, "unenhanced_sommerfeld_coefficient_mJ_per_K2_per_mol_of_atoms": 1.39, "density_g_per_cm3": 11.92, "volume_Å3_per_atom": 17.02, "magnetic_order": "ferrimagnetic", "kind_of_order_is_decided_in_this_method": false, "net_moment_μB_per_formula_unit": 0.2, "formation_energy_with_spin_orbit_eV_per_atom": -0.688, "band_gap_with_spin_orbit_eV": 0.0, "states_at_fermi_level_with_spin_orbit_per_eV_per_atom": 0.59, "dimensions_of_bonding": 3, "is_polar": false, "nearest_neighbours_Å": {"Ni–Pt": 2.53, "Ca–Pt": 3.05, "Ca–Ni": 3.1}, "neighbours": {"Ca1": "6 Ni at 3.10 Å, 12 Pt at 3.36 Å and 2 Ca at 3.46 Å", "Ca2": "9 Pt (6 at 3.05 and 3 at 3.12 Å), 3 Ni at 3.16 Å and 4 Ca (3 at 3.35 and 1 at 3.46 Å)", "Ni1": "6 Pt at 2.59 Å and 6 Ca at 3.16 Å [icosahedron]", "Ni2": "6 Pt (3 at 2.53 and 3 at 2.56 Å), 3 Ca at 3.10 Å and 3 Ni at 3.10 Å", "Pt": "3 Ni (1 at 2.53, 1 at 2.56 and 1 at 2.59 Å), 4 Pt (2 at 2.68 and 2 at 2.69 Å) and 5 Ca (2 at 3.05, 1 at 3.12 and 2 at 3.36 Å) [icosahedron]"}, "lowest_mixture_of_other_formulas": [{"formula": "CaPt2", "space_group": "Fd-3m", "share_of_atoms": 0.75, "formation_energy_eV_per_atom": -1.024, "structure_is_from": "the Materials Project"}, {"formula": "Ni", "share_of_atoms": 0.25}], "energy_above_that_mixture_meV_per_atom": 68}, "structure": {"cell": {"a": 5.371, "c": 24.529}, "sites": [["Ca", "3a", 0, 0, 0], ["Ca", "6c", 0, 0, 0.141], ["Ni", "3b", 0, 0, 0.5], ["Ni", "6c", 0, 0, 0.3326], ["Pt", "18h", 0.1664, 0.8336, 0.2512]], "relaxed_in": "r²SCAN", "before_relaxation": {"source": "a calculated one from the Open Quantum Materials Database", "space_group": "R-3m", "cell": {"a": 5.397, "c": 24.831}, "sites": [["Ca", "3a", 0, 0, 0], ["Ca", "6c", 0, 0, 0.1412], ["Ni", "3b", 0, 0, 0.5], ["Ni", "6c", 0, 0, 0.3327], ["Pt", "18h", 0.1663, 0.8337, 0.2509]]}}, "notes_on_the_results": {"notes": ["Another order lies about as low in the rougher runs, and the net moment is small, so the kind of order isn't decided.", "DFT often gives a metal weak moments that the real one lacks, so this one's may not be real."]}, "run_times": {"relaxation_and_ground_state": ["The learned potential PET-OMat, first guess at the structure, which DFT may not use (12 atoms): 7 s on 4 vCPUs (Intel Xeon).", "Our DFT code, r²SCAN single point (12 atoms, 49 k-points, spin-polarised): 2.2 min on 4 vCPUs (Intel Xeon).", "Our DFT code, r²SCAN single point, 3 runs (24 atoms, 128 k-points, spin-polarised, light settings): 4.4 to 5.7 min each on 16 vCPUs, summing to 16 min.", "Our DFT code, r²SCAN relaxation, 3 runs (12 atoms, spin-polarised): from 13 s (500 k-points, 3 steps) to 56 s (500 k-points, 4 steps) on 16 vCPUs, summing to 89 s.", "Our DFT code, r²SCAN single point, 4 runs (12 atoms, 256 k-points, light settings): from 17 s to 75 s (spin-polarised) on 4 vCPUs (Intel Xeon), summing to 2.6 min.", "Our DFT code, r²SCAN single point, 5 runs (spin-polarised): from 20 s to 43 s (both of those: 24 atoms, 128 k-points, light settings) on 16 vCPUs, summing to 2.8 min.", "Our DFT code, r²SCAN single point with band energies (12 atoms, 500 k-points, bands at 150 k-points, spin-polarised): 33 s on 16 vCPUs (AMD EPYC).", "Our DFT code, r²SCAN single point with density of states (12 atoms, 108 k-points, 864-point k-mesh for the density of states, spin-polarised): 34 s on 16 vCPUs (Intel Xeon).", "Our DFT code, r²SCAN+SOC single point with density of states (12 atoms, 108 k-points, 864-point k-mesh for the density of states): 76 s on 16 vCPUs (Intel Xeon).", "Together these used 6.3 vCPU-hours."]}}